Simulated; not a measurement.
{"formula": "BaIn3Sn", "space_group": "Cmcm", "property": "Bader charges", "method": {"name": "r²SCAN, with Bader's analysis of the density", "program": "our DFT code", "known_error": "In our tests on over 100 crystals, our DFT code's and VASP's mean charges of an element differed by 0.01 e in the median, and by about 0.3 e at most, in perchlorates, where our DFT code's match a calculation with all the electrons."}, "notes": ["Sites are numbered by element in the order of the structure's list, and are given only where an element's atoms differ by 0.05 e or more.", "A Bader charge is not an oxidation state: in a salt it's usually smaller, and in an alloy it also counts how the atoms share the space.", "Our own script averages the atoms' charges, and gives any maximum of the density on a bond between two like atoms of a non-metal or metalloid to those atoms.", "Electrons between the atoms, as in an electride, count as an atom's unless the density has a maximum there.", "The values leave out spin–orbit coupling.", "The remaining notes are on the crystal's structure and ground state.", "r²SCAN puts grey tin, the reference for Sn, about 0.1 eV per atom too far below white tin, the metal (against the real difference in Mehl et al., arXiv:2010.07168). So a metal's formation energy can be about 0.1 eV too high for each Sn atom, as our fit to measured intermetallics also finds, with a wide scatter. That changes its energy above the hull only where elemental Sn is a competing phase."], "values": {"mean_charges_e": {"Ba": 1.31, "In": -0.24, "Sn": -0.6}, "charges_of_unlike_sites_e": {"In1": -0.33, "In2": -0.19}, "mean_basin_volumes_Å3": {"Ba": 30.9, "In": 30.1, "Sn": 34.5}}, "structure": {"cell": {"a": 7.382, "b": 11.498, "c": 7.342}, "sites": [["Ba", "4c", 0, 0.2418, 0.25], ["In", "4c", 0, 0.6294, 0.25], ["In", "8e", 0.2588, 0, 0], ["Sn", "4c", 0, 0.8774, 0.25]], "relaxed_in": "r²SCAN", "starting_structure": "a calculated one from the Alexandria database"}, "ground_state": {"method": "r²SCAN", "program": "our DFT code", "energy_above_hull_meV_per_atom": 17, "magnetic_order": "none"}, "run_times": {"this_property": ["Our DFT code, r²SCAN single point with Bader charges (10 atoms, 300 k-points): 35 s on 4 vCPUs (AMD EPYC)."]}}